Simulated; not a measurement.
{"formula": "BaCu6Ge2S8", "space_group": "Pbcm", "property": "point defect", "of": {"defect": "Sb on Ge's site", "site": ["Ge", "4c", 0.0082, 0.25, 0]}, "method": {"name": "HSE06 supercell at one k-point, with the atoms held where r²SCAN left them after a search in PBEsol, and corrected for its size", "program": "VASP 6.6.1, with our DFT code for the band gap and the permittivities, and pydefect 0.10.1 for the correction"}, "notes": ["Charges from +1 to −1 were calculated, in a supercell of 136 atoms whose images lie 12.2 Å apart. There, at one mean-value k-point, away from Γ, VASP relaxed eleven defect structures with PBEsol, and then, with r²SCAN, the best at each charge that the defect held. A relaxation stops, often at its first step in the second functional, once it is predicted to gain under 4 meV more in the first or 8 meV in the second, and that gain is counted. One that runs out of steps may have up to 50 meV left. The size correction (after Kumagai and Oba) uses a static permittivity of 11.2 to 12.6 by axis. Of two sites it is on the one that is lowest at a charge of +1, by 0.12 eV in PBEsol. Its other charges were started only there, and on another site its levels may differ.", "Only the nearest neighbours are listed, so longer bonds may be left out.", "The remaining notes are on the crystal's structure and ground state.", "r²SCAN puts Cu's and Ag's filled d levels too high, so such a compound's gap is typically 0.6 to 1.1 eV too narrow, and can close."], "values": {"host_band_gap_eV": 2.09, "stable_charges": [1, -1], "further_charges_may_be_stable": true, "transition_levels": [{"charges": "+1/-1", "above_valence_band_eV": 0.98, "below_conduction_band_eV": 1.11}]}, "structure": {"cell": {"a": 6.109, "b": 11.979, "c": 17.485}, "sites": [["Ba", "4d", 0.0693, 0.2281, 0.25], ["Cu", "8e", 0.0517, 0.0042, 0.6285], ["Cu", "8e", 0.4424, 0.5926, 0.5469], ["Cu", "8e", 0.4924, 0.2059, 0.1247], ["Ge", "4c", 0.0082, 0.25, 0], ["Ge", "4d", 0.4566, 0.9573, 0.25], ["S", "4d", 0.1903, 0.4962, 0.25], ["S", "4d", 0.4219, 0.7716, 0.25], ["S", "8e", 0.2251, 0.63, 0.0556], ["S", "8e", 0.2285, 0.1656, 0.584], ["S", "8e", 0.3128, 0.0269, 0.1404]], "relaxed_in": "r²SCAN", "starting_structure": "a calculated one from the Materials Project"}, "ground_state": {"method": "r²SCAN", "program": "our DFT code", "energy_above_hull_meV_per_atom": 24, "magnetic_order": "none"}, "notes_on_the_results": {"notes": ["VASP then ran HSE06 on three of the defect's structures and on the perfect cell, with the atoms held. Those are the states that were stable in r²SCAN or might become so, and the hybrid hasn't tested any other charge. The valence-band top is the perfect cell's highest level, moved by r²SCAN's step from its k-point to the true top, and the gap of 2.1 eV is HSE06's by our DFT code.", "As the Fermi level rises through the gap, the defect's charge goes from +1 to −1. (+1/−1) lies 0.98 eV above the valence-band top and 1.11 eV below the conduction-band bottom. It takes more than one electron at once, but there the charge 0 lies 0.08 eV higher, so near that a negative U isn't shown.", "Counting from the valence-band top, the study from r²SCAN's energies, in the same gap, has (+1/0) at 1.03 eV; (0/−1) at 1.10 eV.", "At a charge of +1, it has 4 S at 2.41 Å, where Ge had 4 S at 2.24 Å. At a charge of −1, it has 4 S at 2.51 to 2.60 Å, where Ge had 4 S at 2.24 Å, and lies 0.5 Å off the site."], "on_the_method": {"known_error": "Twenty donors' levels were 0.13 eV from measured ones on average, but the eight deeper than 0.1 eV were 0.3 off and the worst 1.2."}}, "run_times": {"this_property": ["Our DFT code, r²SCAN single point (68 atoms, 8 k-points): 21 s on 16 vCPUs (AMD EPYC).", "Our DFT code, HSE06 single point with band energies (68 atoms, 4 k-points, bands at 3 k-points): 11 min on 32 vCPUs (AMD EPYC).", "Our DFT code, r²SCAN single point with band energies (68 atoms, 20 k-points, bands at 4 k-points): 33 s on 16 vCPUs (AMD EPYC).", "Our DFT code, r²SCAN DFPT Γ-point phonons, permittivity and Born charges with their ground state (68 atoms, 24 k-points, further k-points of its own for the field's response): 22 min on 16 vCPUs (AMD EPYC).", "pydefect, finite-size charge corrections, 12 runs: 2 to 3 s each on 4 vCPUs, summing to 27 s.", "Its runs, timed or not, include those on the perfect crystal, and the semilocal search for the defect's structures."]}}